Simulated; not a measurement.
{"series": "Exchange of OEt in As(OEt)3 with a co-reactant, in the gas", "what_changes": "the co-reactant", "about": "These values are gathered from the members' own records, and the series may have further members that aren't given here. A pair of members is compared in the methods that have both. The methods disagree on it if two put it in opposite orders, each by more than any stated margin, and it's otherwise too close to tell if one is within that margin. Signs are counted likewise. A percentage is null where the mean size is within the margin. Agreement between methods doesn't show that they're right.", "quantities": [{"quantity": "the reaction's enthalpy at 298 K, in kJ/mol", "methods_and_checks": ["Single points, in Gaussian bases, on PBE0-D3(BJ) structures, with shared vibrational and spin–orbit terms. CCSD(T) is in a triple-zeta basis, with MP2's correction to quadruple zeta. A member may never have been made. The check that follows covers only the members that are marked as within it. On 30 measured exchange enthalpies (nearly all the mean, per ligand, of replacing all of a centre's halides, methyls or hydrides with HF or water), ωB97M-V is off by a mean of 5 kJ/mol (11%), and passes the marks that were set beforehand."], "members": [{"member": "HF, which leaves F on the centre and gives H–OEt", "ωB97M-V": -31.1, "PBE0-D3(BJ)": -28.0, "r²SCAN-D4": -31.4, "ωB97M(2)": -26.5, "CCSD(T)": -19.8}, {"member": "NH3, which leaves NH2 on the centre and gives H–OEt", "ωB97M-V": 28.2, "PBE0-D3(BJ)": 25.1, "r²SCAN-D4": 31.5, "ωB97M(2)": 31.2, "CCSD(T)": 29.7}, {"member": "H2O, which leaves OH on the centre and gives H–OEt", "ωB97M-V": 1.0, "PBE0-D3(BJ)": 0.9, "r²SCAN-D4": 1.6, "ωB97M(2)": 3.5, "CCSD(T)": 5.6}], "agreement": {"margin": 4.0, "all methods": {"on_each_member's_sign": {"agree": 2, "disagree": 0, "too_close_to_tell": 1}, "on_each_pair's_order": {"agree": 3, "disagree": 0}}, "PBE0-D3(BJ) against ωB97M-V": {"on_each_member's_sign": {"agree": 2, "disagree": 0, "too_close_to_tell": 1}, "on_each_pair's_order": {"agree": 3, "disagree": 0}, "mean_difference": -0.0333, "mean_absolute_difference_as_percent_of_the_mean_size": 10.4, "mean_absolute_difference_in_changes_between_members_as_percent_of_their_mean_size": 10.5}, "r²SCAN-D4 against ωB97M-V": {"on_each_member's_sign": {"agree": 2, "disagree": 0, "too_close_to_tell": 1}, "on_each_pair's_order": {"agree": 3, "disagree": 0}, "mean_difference": 1.2, "mean_absolute_difference_as_percent_of_the_mean_size": 7.0, "mean_absolute_difference_in_changes_between_members_as_percent_of_their_mean_size": 6.1}, "ωB97M(2) against ωB97M-V": {"on_each_member's_sign": {"agree": 2, "disagree": 0, "too_close_to_tell": 1}, "on_each_pair's_order": {"agree": 3, "disagree": 0}, "mean_difference": 3.37, "mean_absolute_difference_as_percent_of_the_mean_size": 16.7, "mean_absolute_difference_in_changes_between_members_as_percent_of_their_mean_size": 3.5}, "CCSD(T) against ωB97M-V": {"on_each_member's_sign": {"agree": 2, "disagree": 0, "too_close_to_tell": 1}, "on_each_pair's_order": {"agree": 3, "disagree": 0}, "mean_difference": 5.8, "mean_absolute_difference_as_percent_of_the_mean_size": 28.9, "mean_absolute_difference_in_changes_between_members_as_percent_of_their_mean_size": 16.5}}}, {"quantity": "the saddle point's enthalpy over the separate reactants at 298 K, in kJ/mol", "methods_and_checks": ["Single points, in Gaussian bases, on PBE0-D3(BJ) structures, with shared vibrational and spin–orbit terms. CCSD(T) is in a triple-zeta basis, with MP2's correction to quadruple zeta. A member may never have been made. The check that follows covers only the members that are marked as within it. A check on 9 measured activation energies (of β-hydride elimination from alkyls of B, Al and Ga, and of the decay of SiH4, Si2H6 and GeH4) missed its marks, as only 5 gave a saddle in PBE0. With ωB97M-V added for such saddles, 9 of the same cases give one, and ωB97M-V is off by a mean of 10 kJ/mol (6.3%), and most on Si2H6, whose saddle lies under its products. Its changes between like molecules are 83% off, and too few are clear for a verdict. Any complex of the two reactants isn't calculated here. Where a Lewis acid meets a base such as NH3 or H2O, the barrier from their complex can be higher by 100 kJ/mol or more."], "members": [{"member": "HF, which leaves F on the centre and gives H–OEt", "ωB97M-V": 42.5, "PBE0-D3(BJ)": 40.7, "r²SCAN-D4": 30.9, "ωB97M(2)": 50.0, "CCSD(T)": 57.6}, {"member": "NH3, which leaves NH2 on the centre and gives H–OEt", "ωB97M-V": 92.1, "PBE0-D3(BJ)": 77.7, "r²SCAN-D4": 76.3, "ωB97M(2)": 95.7, "CCSD(T)": 96.4}, {"member": "H2O, which leaves OH on the centre and gives H–OEt", "note": "PBE0-D3(BJ) gave no saddle here that could be followed down to both sides, so for this barrier the structures and vibrations of the saddle and the reactants are ωB97M-V's.", "ωB97M-V": 95.2, "PBE0-D3(BJ)": 90.8, "r²SCAN-D4": 83.0, "ωB97M(2)": 99.9, "CCSD(T)": 103.3}], "agreement": {"margin": 4.0, "all methods": {"on_each_member's_sign": {"agree": 3, "disagree": 0}, "on_each_pair's_order": {"agree": 2, "disagree": 0, "too_close_to_tell": 1}}, "PBE0-D3(BJ) against ωB97M-V": {"on_each_member's_sign": {"agree": 3, "disagree": 0}, "on_each_pair's_order": {"agree": 2, "disagree": 0, "too_close_to_tell": 1}, "mean_difference": -6.87, "mean_absolute_difference_as_percent_of_the_mean_size": 9.0, "mean_absolute_difference_in_changes_between_members_as_percent_of_their_mean_size": 23.9}, "r²SCAN-D4 against ωB97M-V": {"on_each_member's_sign": {"agree": 3, "disagree": 0}, "on_each_pair's_order": {"agree": 2, "disagree": 0, "too_close_to_tell": 1}, "mean_difference": -13.2, "mean_absolute_difference_as_percent_of_the_mean_size": 17.2, "mean_absolute_difference_in_changes_between_members_as_percent_of_their_mean_size": 8.0}, "ωB97M(2) against ωB97M-V": {"on_each_member's_sign": {"agree": 3, "disagree": 0}, "on_each_pair's_order": {"agree": 2, "disagree": 0, "too_close_to_tell": 1}, "mean_difference": 5.27, "mean_absolute_difference_as_percent_of_the_mean_size": 6.9, "mean_absolute_difference_in_changes_between_members_as_percent_of_their_mean_size": 7.4}, "CCSD(T) against ωB97M-V": {"on_each_member's_sign": {"agree": 3, "disagree": 0}, "on_each_pair's_order": {"agree": 2, "disagree": 0, "too_close_to_tell": 1}, "mean_difference": 9.17, "mean_absolute_difference_as_percent_of_the_mean_size": 12.0, "mean_absolute_difference_in_changes_between_members_as_percent_of_their_mean_size": 20.5}}}]}